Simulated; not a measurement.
{"formula": "ZrNi9Sb2", "space_group": "P4/mmm", "property": "plasma frequency and Fermi velocity", "method": {"name": "r²SCAN", "program": "The DFT code and BoltzTraP2 26.3.1", "known_error": "In our tests on 28 metals, its plasma frequencies missed the measured ones by 13% in the median and were mostly too high, most of all in the magnets Fe and FeSn, at 1.7 and 2.6 times the measured."}, "notes": ["BoltzTraP2 interpolated the bands from 140 irreducible k-points. The sums over the Fermi surface are at 300 K, without spin–orbit coupling. The plasma frequency is Drude's, unscreened. All electrons are taken to have one mean free path λ, which isn't calculated. Correlations that make electrons heavier are left out."], "values": {"plasma_frequency_eV": 2.69, "rms_fermi_velocity_1e5_m_per_s": 2.4, "resistivity_times_mean_free_path_1e-16_ohm_m2": 17.7, "lowest_plasma_frequency_eV": 1.19, "highest_plasma_frequency_eV": 3.19, "resistivity_times_mean_free_path_along_best_axis_1e-16_ohm_m2": 12.8, "resistivity_times_mean_free_path_along_worst_axis_1e-16_ohm_m2": 77.5}, "structure": {"cell": {"a": 3.714, "c": 11.009}, "sites": [["Zr", "1a", 0, 0, 0], ["Ni", "1c", 0.5, 0.5, 0], ["Ni", "2e", 0, 0.5, 0.5], ["Ni", "2h", 0.5, 0.5, 0.336], ["Ni", "4i", 0, 0.5, 0.1683], ["Sb", "2g", 0, 0, 0.3339]], "relaxed_in": "r²SCAN", "starting_structure": "a calculated one from the Alexandria database"}, "ground_state": {"method": "r²SCAN", "program": "dft", "energy_above_hull_meV_per_atom": 54, "magnetic_order": "none"}, "notes_on_the_results": {"notes": ["The plasma frequency is 3.19 eV in the ab plane and 1.19 along c, with a root mean square of 2.69. On their own k-mesh, these sums have 0.61 states per eV and atom at the Fermi level.", "The resistivity times λ is 12.8 × 10⁻¹⁶ Ω m² in the ab plane and 77.5 along c, with a harmonic mean of 17.7."]}, "run_times": {"this_property": ["r²SCAN single point with band energies (12 atoms, 288 k-points, bands at 60 k-points): 19 s on 4 vCPUs (AMD EPYC).", "r²SCAN single point with band energies, 2 runs (12 atoms, 288 k-points): 12 s (bands at 140 k-points) and 24 s (bands at 320 k-points) on 16 vCPUs (AMD EPYC).", "BoltzTraP2, band interpolation and Boltzmann transport, 2 runs (12 atoms, 8 bands): 3 s (60 irreducible k-points) and 3 s (140 irreducible k-points) on 4 vCPUs (AMD EPYC).", "Together these used 11 vCPU-minutes."]}}